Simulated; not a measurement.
{"formula": "Ba3ZnIr2O9", "space_group": "P6_3/mmc", "property": "band gap and magnetic moments under pressure", "method": {"name": "r²SCAN, from cells of slightly less and more volume with the shape and atoms relaxed, at 0 K", "program": "dft", "known_error": "In our tests of r²SCAN on nine mostly stiff crystals without moments, the gap's dE/d ln V was on average 1.0 eV from the measured one and its dE/dP 7 meV per GPa, though a soft crystal's error per GPa can be many times that, and those tests say nothing of a magnet's slopes."}, "notes": ["The remaining notes are on the crystal's structure and ground state.", "The magnetic orders were compared without spin–orbit coupling, which is strong on Ir, and can change which is lowest.", "r²SCAN can choose the wrong magnetic order, or give one to a crystal that really has none."], "caution": "Some of these results are doubtful; see the notes after them.", "values": {"gap_slope_with_pressure_meV_per_GPa": -8.4, "gap_slope_with_log_volume_eV": 1.04, "least_direct_gap_slope_with_log_volume_eV": 1.22, "log_moment_slope_with_log_volume": 0.57, "hydrostatic_bulk_modulus_GPa": 124}, "structure": {"cell": {"a": 5.764, "c": 14.219}, "sites": [["Ba", "2b", 0, 0, 0.25], ["Ba", "4f", "1/3", "2/3", 0.0837], ["Zn", "2a", 0, 0, 0], ["Ir", "4f", "1/3", "2/3", 0.6607], ["O", "6h", 0.51, 0.02, 0.25], ["O", "12k", 0.1729, 0.3458, 0.5835]], "relaxed_in": "r²SCAN", "starting_structure": "a calculated one from the Materials Project"}, "ground_state": {"method": "r²SCAN", "program": "dft", "energy_above_hull_meV_per_atom": 9, "band_gap_eV": 0.07, "band_gap_with_spin_orbit_eV": 0.0, "magnetic_order": "antiferromagnetic"}, "notes_on_the_results": {"notes": ["With 1% less and more volume (steps of 0.01 in ln V), and the shape and atoms relaxed, in the same magnetic order, the pressure changes by +1.27 and −1.21 GPa, which is a bulk modulus of 124 GPa. Each 1% of volume changes a by 0.36% and c by 0.28%.", "The r²SCAN gap changes by −10 meV when squeezed and by +10 meV when stretched, so dE/d ln V is 1.04 eV and dE/dP is −8.4 meV per GPa.", "The least direct gap changes by −12 meV when squeezed and by +12 meV when stretched, so its dE/d ln V is 1.22 eV and its dE/dP is −9.8 meV per GPa.", "The integral of the spin density's size, which is 0.13 μB per atom, changes by −0.58% when squeezed and by +0.56% when stretched, so d ln m/d ln V is 0.57.", "Spin–orbit coupling closes the gap in r²SCAN, so these values, which leave it out, may be far off.", "The remaining notes are on the crystal's structure and ground state.", "Without a U, the gap in r²SCAN of a compound with moments on an open d shell can be several times too narrow.", "By the formula's charges, its Ir has four 5d electrons, and in an octahedron spin–orbit coupling usually leaves such an ion with no moment (J = 0). So the real crystal may well have no moments on Ir, and no order of them. In our tests K₂OsBr₆ and Ba₂YIrO₆ kept their moments even with the coupling, though both are really non-magnetic (Warzanowski et al., doi:10.1103/PhysRevB.108.125120, 2023; and Hammerath et al., arXiv:1707.06027, 2017)."]}, "run_times": {"this_property": ["r²SCAN relaxation in a fixed cell, 6 runs (60 atoms, 120 k-points, spin-polarised): from 99 s (3 steps) to 9.3 min (5 steps) on 16 vCPUs, summing to 22 min.", "r²SCAN single point with band energies, 3 runs (60 atoms, 120 k-points, bands at 92 k-points, spin-polarised): 3.3 to 4.4 min each on 16 vCPUs (AMD EPYC), summing to 12 min.", "Together these used 9.0 vCPU-hours."]}}